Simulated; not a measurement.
{"formula": "CaCo2P2", "space_group": "I4/mmm", "property": "core-level shift in X-ray photoemission", "of": {"line": "Co 2p", "reference": "CoTe₂, in space group 164"}, "method": {"name": "r²SCAN without spin–orbit coupling, with a core electron lifted to the Fermi level on one atom in a supercell of 40 atoms, and the valence electrons relaxed (ΔSCF). Our own script subtracts the reference crystal's result", "program": "VASP 6.6.1", "known_error": "Our only tests on magnets were ten lines of Fe, Co, Ni, NiO, Co₃Sn₂S₂, CuBi₂O₄ and VN (to which r²SCAN gives moments), of which divalent Cu's lay 1.5 eV below the measured one, and the others from 0.7 below to 0.4 above, while in ionic oxides without moments most lines were about 1 eV too high."}, "notes": ["A positive shift is a higher binding energy than the reference's. The initial-state part is from the level's depth in the ground state, and the screening part is positive where the hole is screened less well than in the reference. Satellites, vibrations and surfaces are left out.", "The level's depth is from the crystal's own cell, and the screening part from two runs of the supercell with the same settings, with the hole and without. There the hole's atom is a species of its own, and the others may have softer PAW files.", "The reference was calculated at its structure as relaxed in r²SCAN+rVV10.", "The remaining notes are on the crystal's structure and ground state.", "r²SCAN can give a metal moments that are too large, or that the real one lacks, and can choose the wrong order."], "caution": "Some of these results are doubtful; see the notes after them.", "structure": {"cell": {"a": 3.84, "c": 9.527}, "sites": [["Ca", "2a", 0, 0, 0], ["Co", "4d", 0, 0.5, 0.25], ["P", "4e", 0, 0, 0.366]], "relaxed_in": "r²SCAN", "starting_structure": "a calculated one from the Materials Project"}, "values": {"binding_energy_from_the_fermi_level_eV": 778.39, "binding_energy_shift_eV": 0.33, "initial_state_part_eV": 0.44, "screening_part_eV": -0.11, "counted_from": "the Fermi level", "reference_counted_from": "the Fermi level"}, "ground_state": {"method": "r²SCAN", "program": "our DFT code", "energy_above_hull_meV_per_atom": 0, "magnetic_order": "ferromagnetic"}, "notes_on_the_results": {"notes": ["The spins were started in the crystal's ferromagnetic order. The reference, CoTe₂, is calculated with no moments allowed, so any shift includes what the moments themselves do. The calculated moment on Co, if it is real, would split the line into a multiplet. That is left out, since the level is averaged over both spins, so a spectrum's tallest peak may lie elsewhere. The hole changes its atom's valence moment from 0.7 to 0.3 μB. A real line then has satellites, and this is the energy of its best screened part."]}, "run_times": {"this_property": ["VASP, r²SCAN ground state with its core levels, 2 runs: 80 s (5 atoms, 1,600 k-points, spin-polarised) and 1.9 min (3 atoms, 3,600 k-points) on 16 vCPUs (AMD EPYC).", "VASP, r²SCAN ΔSCF core-level binding energy from a ground state and a core-hole run, 2 runs: 14 min (40 atoms, 75 k-points, spin-polarised) and 18 min (54 atoms, 25 k-points) on 16 vCPUs (AMD EPYC).", "Together these used 9.4 vCPU-hours.", "Its runs, timed or not, include those on its reference."]}}